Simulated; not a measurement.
{"formula": "TaPdAu4", "space_group": "C2/m", "property": "Bader charges", "method": {"name": "r²SCAN, with Bader's analysis of the density", "program": "our DFT code", "known_error": "In our tests on over 100 crystals, our DFT code's and VASP's mean charges of an element differed by 0.01 e in the median, and by about 0.3 e at most, in perchlorates, where our DFT code's match a calculation with all the electrons."}, "notes": ["Sites are numbered by element in the order of the structure's list, and are given only where an element's atoms differ by 0.05 e or more.", "A Bader charge is not an oxidation state: in a salt it's usually smaller, and in an alloy it also counts how the atoms share the space.", "Our own script averages the atoms' charges, and gives any maximum of the density on a bond between two like atoms of a non-metal or metalloid to those atoms.", "Electrons between the atoms, as in an electride, count as an atom's unless the density has a maximum there.", "The values leave out spin–orbit coupling."], "structure": {"cell": {"a": 4.934, "b": 8.571, "c": 4.974, "beta": 106.11}, "sites": [["Ta", "2a", 0, 0, 0], ["Pd", "2d", 0, 0.5, 0.5], ["Au", "4g", 0, 0.3338, 0], ["Au", "4h", 0, 0.1613, 0.5]], "relaxed_in": "r²SCAN", "starting_structure": "a calculated one from the Alexandria database"}, "values": {"mean_charges_e": {"Ta": 1.67, "Pd": -0.08, "Au": -0.4}, "charges_of_unlike_sites_e": {"Au1": -0.5, "Au2": -0.3}, "mean_basin_volumes_Å3": {"Ta": 13.4, "Pd": 15.5, "Au": 18.0}}, "ground_state": {"method": "r²SCAN", "program": "our DFT code", "energy_above_hull_meV_per_atom": 78, "magnetic_order": "none"}, "run_times": {"this_property": ["Our DFT code, r²SCAN single point with Bader charges (6 atoms, 840 k-points): 47 s on 4 vCPUs (Intel Xeon)."]}}